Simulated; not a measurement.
{"material": "amorphous Sb₃₂Ge₁₉Se₄₉", "family": "infrared chalcogenide glasses", "design": {"base": "Se", "second": "Sb", "second_percent": 32, "third": "Ge", "third_percent": 19, "fourth": null, "fourth_percent": 0}, "nominal_atomic_percent": {"Ge": 19.0, "Sb": 32.0, "Se": 49.0}, "method": "One cell of this glass, which learned potentials quenched from the melt and DFT then relaxed. One cell's values scatter about the glass's. The melts were cooled under a load, which was chosen to bring six trial glasses near their measured densities. So fast a quench leaves more disorder than a real glass has, and the composition may really crystallise or unmix. VASP then calculated the cells in r²SCAN+rVV10 at one k-point, without spin. A cell counts as relaxed if no force is over 0.15 eV/Å. A learned potential proposes how the ions follow a strain or a field, and directions in which it slides are pinned. That can leave one cell's modulus a fifth too high. The moduli are Voigt's averages, an upper bound. Neighbours are counted within 0.4 Å of the sum of their covalent radii but not across four-membered rings, and their means are over the atoms. The mean bond length averages each kind of bond's median. The formation energy is from the elements' crystals and molecules, whose runs had their own cutoff and k-meshes, with no correction. The electrons' responses are plain r²SCAN's. The spectrum is of independent electrons on a finer mesh, with the empty bands raised by HSE06's shift. Tauc's line is fitted where α is 100,000 to 400,000 per cm. The index is at 1550 nm, from that spectrum alone. The index leaves out the defects' absorption, below the Tauc gap or under 0.25 eV in r²SCAN. A nearly gapless cell's index can be a fifth from the others'.", "check_against_measurements": {"summary": "Against measurements on chalcogenide films and glasses, this method's mean error, and its root-mean-square error in a change, were: density 3% low and 4% (32 cases, and 1 with no value); Young's modulus 14% low and 20% (32 cases); index 7% high and 11% (18 cases); dielectric constant κ 4% high and 24% (8 cases, and 2 with no value); Tauc gap 22% low and 29% (27 cases). Over amorphous materials of all sorts, they were 1% high and 2% for 50 bond lengths, and 1% high and 13% for 53 coordination numbers. Between like materials the Tauc gap did no better than predicting no change. There were too few cases to judge dielectric constant κ. No formation energy or thermal conductivity was compared.", "properties": {"density": {"bar": "met", "least_change_taken_as_resolved": "10%"}, "Young's modulus": {"bar": "missed, with an error in a change of 20%, against a bar of 13% and 44% for predicting no change", "least_change_taken_as_resolved": "22%"}, "refractive index": {"bar": "missed, with an error in a change of 11%, against a bar of 3.5% and 22% for predicting no change", "least_change_taken_as_resolved": "13%"}, "mean bond length": {"bar": "missed, with an error in a change of 2.7% among films, against a bar of 2% and 22% for predicting no change", "least_change_taken_as_resolved": "4%"}, "mean coordination number": {"bar": "missed, with an error in a change of 13% (15% among films), against a bar of 10% and 69% for predicting no change", "least_change_taken_as_resolved": "17%"}}, "failed": {"Tauc gap, between like materials": "an error in a change of 29%, against a bar of 9% and 24% for predicting no change"}}, "atoms_in_the_cell": {"Ge": 19, "Sb": 32, "Se": 49}, "density_g_per_cm3": 5.003, "youngs_modulus_gpa": 21.489, "mean_coordination": 2.76, "mean_bond_length_angstrom": 2.594, "formation_energy_ev_per_atom": -0.115, "static_dielectric_constant": 21.713, "refractive_index": 3.698, "tauc_gap_ev": 0.79, "bulk_modulus_gpa": 16.636, "shear_modulus_gpa": 8.363, "electronic_dielectric_constant": 12.142, "hse06_gap_between_levels_at_gamma_ev": 0.881, "failures": [], "structure_from_the_learned_potential": {"cubic_cell_side_angstrom": 14.356, "positions_angstrom": {"Ge": [[4.478, 7.612, 11.627], [1.696, 10.468, 6.43], [5.702, 4.424, 8.152], [0.675, 2.971, 14.078], [4.034, 8.79, 4.359], [6.632, 1.034, 12.694], [11.36, 11.886, 13.604], [10.624, 7.729, 0.547], [5.273, 10.564, 10.231], [8.736, 1.23, 4.355], [0.967, 13.961, 6.665], [6.9, 1.845, 1.705], [12.316, 6.546, 6.432], [1.48, 13.3, 13.137], [10.937, 9.148, 11.391], [10.698, 10.37, 2.795], [7.332, 12.611, 9.099], [13.121, 10.159, 13.756], [3.737, 10.515, 1.038]], "Sb": [[6.534, 12.431, 3.415], [10.615, 1.79, 0.172], [5.334, 1.397, 10.34], [4.075, 4.221, 1.745], [12.568, 14.036, 0.231], [14.065, 4.415, 10.569], [2.605, 10.57, 10.715], [9.708, 3.81, 7.455], [12.146, 2.777, 12.081], [3.487, 4.496, 11.63], [12.327, 13.668, 9.587], [13.743, 1.295, 8.008], [3.85, 11.361, 5.11], [8.383, 10.18, 6.425], [13.04, 2.669, 5.03], [3.302, 7.006, 6.229], [8.907, 8.551, 13.057], [0.159, 5.894, 2.538], [10.457, 1.484, 10.166], [3.05, 0.129, 0.737], [14.253, 13.052, 4.326], [9.035, 5.629, 12.619], [12.495, 10.676, 6.983], [0.614, 6.308, 5.386], [13.773, 0.335, 11.938], [3.606, 2.621, 5.7], [10.421, 7.826, 9.141], [9.233, 0.155, 12.567], [6.996, 5.416, 5.136], [7.913, 13.757, 1.234], [6.807, 8.08, 1.804], [1.235, 2.022, 10.088]], "Se": [[2.913, 12.133, 2.894], [5.035, 5.949, 13.187], [1.091, 5.122, 12.827], [12.456, 4.494, 3.138], [9.396, 11.87, 8.173], [6.599, 3.057, 6.424], [3.394, 3.911, 7.99], [6.479, 3.791, 10.306], [0.979, 3.703, 5.911], [6.441, 6.566, 7.496], [12.702, 8.747, 1.315], [7.301, 0.586, 8.82], [6.679, 3.054, 14.026], [3.171, 9.141, 12.841], [2.911, 2.13, 13.427], [6.328, 10.428, 0.982], [9.649, 5.498, 5.511], [9.442, 8.069, 2.662], [12.919, 7.81, 8.517], [5.324, 13.69, 13.992], [2.46, 8.817, 7.928], [10.673, 9.153, 5.772], [5.59, 11.414, 8.017], [3.329, 8.308, 2.149], [10.046, 0.022, 2.756], [13.971, 0.983, 3.183], [6.449, 8.441, 4.36], [10.626, 11.532, 11.357], [8.847, 11.658, 4.295], [12.287, 4.335, 7.635], [12.008, 12.906, 5.64], [0.834, 11.985, 8.057], [2.895, 13.075, 11.211], [10.164, 1.505, 6.21], [3.177, 6.49, 9.99], [10.461, 5.549, 10.452], [1.516, 3.638, 2.082], [3.288, 0.157, 6.789], [9.6, 11.112, 0.617], [4.682, 1.858, 2.692], [8.265, 3.246, 3.109], [4.148, 5.187, 4.124], [14.152, 9.594, 5.206], [0.87, 11.186, 14.24], [13.225, 8.691, 11.911], [10.915, 5.419, 0.09], [6.828, 12.042, 11.343], [6.396, 8.469, 10.562], [6.731, 0.138, 5.052]]}}, "structure_relaxed_by_dft": {"cubic_cell_side_angstrom": 14.48, "positions_angstrom": {"Ge": [[4.76, 7.588, 11.706], [1.727, 10.578, 6.538], [5.822, 4.437, 8.193], [0.604, 2.917, 14.223], [4.043, 8.837, 4.479], [6.679, 1.023, 12.842], [11.529, 11.978, 13.705], [10.617, 7.894, 0.578], [5.421, 10.487, 10.202], [8.823, 1.18, 4.504], [0.995, 14.075, 6.697], [6.908, 1.793, 1.822], [12.381, 6.671, 6.516], [1.341, 13.283, 12.994], [10.888, 9.252, 11.481], [10.656, 10.524, 2.867], [7.399, 12.67, 9.128], [13.23, 10.2, 13.863], [3.741, 10.583, 1.142]], "Sb": [[6.563, 12.607, 3.487], [10.607, 1.732, 14.42], [5.415, 1.457, 10.45], [4.055, 4.123, 1.787], [12.613, 14.223, 0.137], [14.27, 4.375, 10.498], [2.81, 10.474, 11.0], [9.799, 3.896, 7.529], [11.985, 3.181, 12.194], [3.49, 4.5, 11.705], [12.366, 14.012, 9.721], [13.842, 1.309, 7.954], [3.859, 11.445, 5.139], [8.541, 10.188, 6.578], [13.126, 2.803, 5.103], [3.28, 7.038, 6.345], [8.89, 8.666, 13.186], [0.195, 6.016, 2.553], [10.478, 1.718, 10.233], [2.968, 14.367, 0.488], [14.298, 13.225, 4.384], [9.149, 5.724, 12.691], [12.643, 10.813, 7.087], [0.614, 6.331, 5.448], [13.801, 0.646, 12.034], [3.695, 2.718, 5.679], [10.429, 7.997, 9.16], [9.266, 0.166, 12.415], [7.1, 5.442, 5.132], [8.085, 13.883, 1.344], [6.738, 8.161, 1.98], [1.235, 2.0, 10.024]], "Se": [[2.799, 12.083, 2.923], [5.188, 5.855, 13.231], [1.095, 5.013, 12.849], [12.596, 4.677, 3.161], [9.487, 12.102, 8.126], [6.689, 3.114, 6.417], [3.524, 3.91, 8.073], [6.657, 3.77, 10.333], [0.999, 3.802, 5.963], [6.569, 6.576, 7.52], [12.699, 8.924, 1.39], [7.377, 0.54, 8.96], [6.78, 3.01, 14.236], [3.95, 9.335, 13.07], [2.87, 2.102, 13.602], [6.322, 10.551, 1.234], [9.745, 5.504, 5.51], [9.421, 8.218, 2.706], [12.967, 7.97, 8.605], [5.431, 13.763, 14.101], [2.448, 8.881, 8.027], [10.863, 9.303, 5.767], [5.686, 11.452, 8.0], [3.433, 8.339, 2.23], [10.105, 14.386, 2.977], [14.066, 1.081, 3.308], [6.476, 8.489, 4.547], [10.812, 11.653, 11.446], [8.812, 11.719, 4.441], [12.387, 4.45, 7.744], [12.123, 13.084, 5.783], [0.873, 12.113, 8.139], [3.046, 12.996, 11.243], [10.286, 1.556, 6.315], [3.179, 6.616, 10.211], [10.545, 5.729, 10.489], [1.461, 3.721, 2.129], [3.265, 0.224, 6.854], [9.685, 11.276, 0.556], [4.634, 1.755, 2.708], [8.33, 3.166, 3.202], [4.193, 5.212, 4.139], [14.297, 9.82, 5.271], [0.981, 11.024, 14.07], [13.099, 8.615, 12.1], [10.956, 5.606, 0.113], [6.935, 11.983, 11.346], [6.608, 8.361, 10.42], [6.811, 0.118, 5.207]]}}, "run_times": ["melt and quench on a learned NEP in LAMMPS, and an anneal on PET-MAD-S 1.6, 6 runs (100 atoms): 830 to 1,488 s each on 4 vCPUs (AMD EPYC, Intel Xeon).", "r²SCAN+rVV10 relaxation in VASP, 6 runs (100 atoms): 515 to 1,425 s each on 16 vCPUs (AMD EPYC, Intel Xeon).", "r²SCAN response to a field in VASP, 4 runs (100 atoms): 2,465 to 5,102 s each on 16 vCPUs (AMD EPYC).", "r²SCAN+rVV10 force constants in VASP, 4 runs (100 atoms): 376 to 771 s each on 16 vCPUs (AMD EPYC, Intel Xeon).", "r²SCAN+rVV10 elastic constants in VASP, 6 runs (100 atoms): 864 to 2,098 s each on 16 vCPUs (AMD EPYC, Intel Xeon).", "HSE06 levels in VASP, 4 runs (100 atoms): 181 to 367 s each on 16 vCPUs (AMD EPYC).", "r²SCAN optical spectrum in VASP, 4 runs (100 atoms): 564 to 809 s each on 16 vCPUs (AMD EPYC)."]}